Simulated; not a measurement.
{"formula": "Sr3LaFe4O12", "space_group": "Im-3m", "property": "Bader charges", "method": {"name": "r²SCAN+U (U = 2.5 eV on Fe), with Bader's analysis of the density", "program": "our DFT code", "known_error": "In our tests on over 100 crystals, our DFT code's and VASP's mean charges of an element differed by 0.01 e in the median, and by about 0.3 e at most, in perchlorates, where our DFT code's match a calculation with all the electrons."}, "notes": ["A Bader charge is not an oxidation state: in a salt it's usually smaller, and in an alloy it also counts how the atoms share the space.", "Our own script averages the atoms' charges, and gives any maximum of the density on a bond between two like atoms of a non-metal or metalloid to those atoms.", "Electrons between the atoms, as in an electride, count as an atom's unless the density has a maximum there.", "The remaining notes are on the crystal's structure and ground state.", "r²SCAN+U can choose the wrong magnetic order, or give one to a crystal that really has none."], "caution": "The crystal's structure or ground state is in some doubt; see the notes after the results.", "values": {"mean_charges_e": {"Sr": 1.64, "La": 2.18, "Fe": 1.96, "O": -1.25}, "mean_basin_volumes_Å3": {"Sr": 15.3, "La": 17.1, "Fe": 6.7, "O": 11.8}}, "structure": {"cell": {"a": 7.74}, "sites": [["Sr", "6b", 0, 0.5, 0.5], ["La", "2a", 0, 0, 0], ["Fe", "8c", 0.25, 0.25, 0.25], ["O", "24h", 0, 0.2465, 0.2465]], "relaxed_in": "r²SCAN+U (U = 2.5 eV on Fe)", "starting_structure": "a guess, made by putting other elements into another crystal's structure, and relaxing or resizing it with learned potentials"}, "ground_state": {"method": "r²SCAN+U", "program": "our DFT code", "energy_above_hull_meV_per_atom": 0, "magnetic_order": "ferromagnetic"}, "notes_on_the_results": {"notes": ["The remaining notes are on the crystal's structure and ground state.", "The Fe ions lie on a symmetry axis and, by a rough count from the net moment, may have their d level partly filled, and no run started from a Jahn–Teller distortion that alternates from ion to ion. So r²SCAN+U could have missed a gap that needs such a distortion, or an order of the orbitals or charges.", "The crystal comes out as a metal with its U, which suits insulators: a U favours moments, and an order of charges or orbitals that would open a gap can be missed."]}, "run_times": {"this_property": ["Our DFT code, r²SCAN+U single point with Bader charges (20 atoms, 8×8×8 k-mesh, spin-polarised): 28 s on 16 vCPUs (AMD EPYC)."]}}